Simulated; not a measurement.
{"formula": "Nb5PdPt4", "space_group": "P4/mmm", "property": "electric field gradients and quadrupole couplings", "method": {"name": "r²SCAN", "program": "our DFT code", "known_error": "These runs use's own PAW data, which differ from the ground state's."}, "notes": ["The gradients are for atoms at rest. Vzz is the tensor's principal value of largest size. A coupling is the size of eQVzz/h, for the isotope's tabulated quadrupole moment Q (Stone, IAEA, INDC(NDS)-0833, 2021). A site's number counts its element's sites in the structure's order.", "Spin–orbit coupling is left out, which can move the gradients at and beside Pt. In our tests it moved some heavy elements' by next to nothing, and Bi's in Bi₂Se₃ by over half."], "caution": "Some of these results are doubtful; see the notes after them.", "structure": {"cell": {"a": 2.803, "c": 20.55}, "sites": [["Nb", "1a", 0, 0, 0], ["Nb", "2g", 0, 0, 0.2001], ["Nb", "2g", 0, 0, 0.3999], ["Pd", "1d", 0.5, 0.5, 0.5], ["Pt", "2h", 0.5, 0.5, 0.1], ["Pt", "2h", 0.5, 0.5, 0.2999]], "relaxed_in": "r²SCAN", "starting_structure": "a calculated one from the Alexandria database"}, "values": {"sites": {"Nb1": {"Vzz_1e21_V_per_m2": 0.54, "asymmetry": 0.0, "isotope": "93Nb", "quadrupole_coupling_size_MHz": 4.15, "highest_NQR_line_MHz": 0.692}, "Nb2": {"Vzz_1e21_V_per_m2": 0.54, "asymmetry": 0.0, "isotope": "93Nb", "quadrupole_coupling_size_MHz": 4.21, "highest_NQR_line_MHz": 0.701}, "Nb3": {"Vzz_1e21_V_per_m2": -0.31, "asymmetry": 0.0, "isotope": "93Nb", "quadrupole_coupling_size_MHz": 2.36, "highest_NQR_line_MHz": 0.394}, "Pd": {"Vzz_1e21_V_per_m2": -2.69, "asymmetry": 0.0, "isotope": "105Pd", "quadrupole_coupling_size_MHz": 42.9, "highest_NQR_line_MHz": 12.9}, "Pt1": {"Vzz_1e21_V_per_m2": -13.1, "asymmetry": 0.0, "Vzz_axis": "along c"}, "Pt2": {"Vzz_1e21_V_per_m2": -11.1, "asymmetry": 0.0, "Vzz_axis": "along c"}}}, "ground_state": {"method": "r²SCAN", "program": "our DFT code", "energy_above_hull_meV_per_atom": 16, "magnetic_order": "none"}, "notes_on_the_results": {"notes": ["By Löwdin's projections in our DFT code, Pt1's d orbitals hold 8.82 electrons, and dxy + dx²−y² − (dxz + dyz)/2 − dz² is +0.01, with z along the axis of Vzz; Pt2's d orbitals hold 8.82 electrons, and dxy + dx²−y² − (dxz + dyz)/2 − dz² is +0.02, with z along the axis of Vzz. These counts move charge from anions to cations, so they compare only between sites with like neighbours, and to about 0.03 electron. A positive imbalance makes Vzz more positive, but uneven p orbitals, which aren't counted, often outweigh it.", "The gradient at Pd, Pt1 and Pt2 is what is left of large parts that cancel. In our repeats of gradients over 0.3 × 10²¹ V/m² that passed our other checks, our DFT code's and VASP's sizes differed by over a quarter at 3 of 36 sites of Pd.", "At Nb1, Nb2, Nb3 and Pd, a coarser mesh of k-points may change the gradient by up to a quarter, or by 0.04 × 10²¹ V/m² where it is small.", "We haven't compared a gradient at Pt1 and Pt2 with measurement, so the known error doesn't cover it."]}, "run_times": {"this_property": ["Our DFT code, r²SCAN single point with electric field gradients (10 atoms, 2,646 k-points): 2.6 min on 4 vCPUs (Intel Xeon).", "Our DFT code, r²SCAN single point with electric field gradients on a coarser k-mesh as a check (10 atoms, 1,156 k-points): 69 s on 4 vCPUs (Intel Xeon).", "Our DFT code, r²SCAN single point (10 atoms, 676 k-points): 29 s on 4 vCPUs (AMD EPYC).", "Together these used 17 vCPU-minutes."]}}